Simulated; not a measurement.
{"series": "Crystals of Cu2 with 2 ligands bound by 2 N to 2 metal atoms", "what_changes": "the ligands, or the crystal's form", "about": "These values are gathered from the members' own records, and the series may have further members that aren't given here. A pair of members is compared in the methods that have both. The methods disagree on it if two put it in opposite orders, each by more than any stated margin, and it's otherwise too close to tell if one is within that margin. Signs are counted likewise. A percentage is null where the mean size is within the margin. Agreement between methods doesn't show that they're right.", "quantities": [{"quantity": "the static energy of sublimation, in kJ/mol", "methods_and_checks": ["Plane-wave PAW DFT in VASP 6.6.1, at 520 eV, without spin–orbit coupling. rev-vdW-DF2 relaxed the crystal, with its cell and in its starting symmetry unless a mode at Γ proved clearly unstable, and the free molecule. r²SCAN-D4, r²SCAN+rVV10 and, in all but the dearest crystals, PBE0-D4 are single points on those structures. The compound is taken to stay this crystal and to evaporate whole: melting, other crystal forms, the loss of a ligand and decomposition weren't calculated, so a value doesn't show that it can be sublimed. In a check against measurements, rev-vdW-DF2 met our marks for enthalpies and temperatures, but missed our mark for changes between like compounds. They're mostly halides, carbonyls, cyclopentadienyls and β-diketonates, with no amide or alkoxide. Some vibrations, single points and gases' shapes were redone after its first scores. On 69 measured crystals the enthalpy's mean error was 13% in rev-vdW-DF2, 13% in r²SCAN-D4, 19% in r²SCAN+rVV10 and 11% in PBE0-D4, with biases of +8%, +3%, +17% and +3%. Part of that is the measurements', as two of one compound differ by 13% on average, in the 39 that have several. In rev-vdW-DF2 the change between 92 like pairs was off by 14 kJ/mol (81% of its mean size), with the right sign in 40 of the 53 changes of 10 kJ/mol or more. On 29, the kelvins at which a measured pressure is reached were off by 8%, 12%, 8% and 12%, in that order of methods, and the pressures by a mean 1.0, 1.6, 1.0 and 1.7 powers of ten. For the 16 metal-organics, hypothetical packings included, log10 of the calculated pressure over the measured one averaged +1.2, +1.9, +0.1 and +2.4, and 9 M(acac)3's entropies of sublimation were 12 to 20% too high, which r²SCAN+rVV10's high enthalpies offset. Hypothetical packings were off by 24% in 25 enthalpies and 15% in 6 temperatures, in rev-vdW-DF2. The worst temperature, ZrBr4's, was off by -44%."], "members": [{"member": "Cu2(C7H12N3)2 (C7H12N3 is C1CN=C2[N-]CCCN2C1) in P2_1/c, COD 4322930", "note": "Free Cu2(C7H12N3)2 has 1 mode under 15 cm⁻¹ in size. Unless it's only a group's turning, such a mode swings too far in the harmonic model, and each may overstate the pressure two to four times.", "rev-vdW-DF2": 170.2, "r²SCAN-D4": 171.4, "r²SCAN+rVV10": 187.8, "PBE0-D4": 161.7}, {"member": "Cu2(iPr-amd)2 (iPr-amd is CC(C)N=C(C)[N-]C(C)C) in C2/c, COD 4312583", "note": "Free Cu2(iPr-amd)2 has 1 mode under 15 cm⁻¹ in size. Unless it's only a group's turning, such a mode swings too far in the harmonic model, and each may overstate the pressure two to four times.", "rev-vdW-DF2": 143.6, "r²SCAN-D4": 134.0, "r²SCAN+rVV10": 151.0, "PBE0-D4": 126.3}, {"member": "Cu2(C8H17N2O)2 (C8H17N2O is COC(=NC(C)C)[N-]C(C)C) in P-1, COD 7022569", "rev-vdW-DF2": 143.1, "r²SCAN-D4": 134.4, "r²SCAN+rVV10": 152.0, "PBE0-D4": 127.6}, {"member": "Cu2(C10H17N2)2 (C10H17N2 is CC1(C)CC2CC(C)(C)[N-]C2=N1) in Pbca, COD 4087280", "rev-vdW-DF2": 151.6, "r²SCAN-D4": 143.4, "r²SCAN+rVV10": 161.5, "PBE0-D4": 137.5}, {"member": "Cu2(C10H19N2)2 (C10H19N2 is CC(C)(C)N=C1CCC(C)(C)[N-]1) in P2_1/c, COD 7108470", "note": "Free Cu2(C10H19N2)2 has 1 mode under 15 cm⁻¹ in size. Unless it's only a group's turning, such a mode swings too far in the harmonic model, and each may overstate the pressure two to four times.", "rev-vdW-DF2": 155.4, "r²SCAN-D4": 142.7, "r²SCAN+rVV10": 162.3, "PBE0-D4": 135.1}, {"member": "Cu2(C10H21N2)2 (C10H21N2 is CCC(C)N=C(C)[N-]C(C)CC) in C2/c, COD 4300853", "note": "The crystal's energy on its relaxation's coarser mesh and grids differs by 7% of the static energy, so the crystal's structure and any entropy are less sure. Free Cu2(C10H21N2)2 has 1 mode under 15 cm⁻¹ in size. Unless it's only a group's turning, such a mode swings too far in the harmonic model, and each may overstate the pressure two to four times.", "rev-vdW-DF2": 137.6, "r²SCAN-D4": 123.9, "r²SCAN+rVV10": 142.8, "PBE0-D4": 115.8}, {"member": "Cu2(iPr-guan)2 (iPr-guan is CC(C)N=C(N(C)C)[N-]C(C)C) in C222_1, COD 4304036", "rev-vdW-DF2": 128.2, "r²SCAN-D4": 119.3, "r²SCAN+rVV10": 136.2, "PBE0-D4": 112.5}, {"member": "Cu2(C9H19N2O)2 (C9H19N2O is CCOC(=NC(C)C)[N-]C(C)C) in P2_1/c, COD 7022570", "note": "Free Cu2(C9H19N2O)2 has 1 mode under 15 cm⁻¹ in size. Unless it's only a group's turning, such a mode swings too far in the harmonic model, and each may overstate the pressure two to four times.", "rev-vdW-DF2": 150.5, "r²SCAN-D4": 141.0, "r²SCAN+rVV10": 161.7, "PBE0-D4": 133.2}, {"member": "Cu2(C10H22N3)2 (C10H22N3 is CC(C)N=C([N-]C(C)C)NC(C)C) in C2/c, COD 4304037", "rev-vdW-DF2": 146.0, "r²SCAN-D4": 132.2, "r²SCAN+rVV10": 153.2, "PBE0-D4": 123.7}, {"member": "Cu2(C10H21N2O)2 (C10H21N2O is CC(C)N=C([N-]C(C)C)OC(C)C) in P2_1/c, COD 7022571", "rev-vdW-DF2": 146.4, "r²SCAN-D4": 133.8, "r²SCAN+rVV10": 154.9, "PBE0-D4": 126.3}, {"member": "Cu2(C11H23N2O)2 (C11H23N2O is CC(C)N=C([N-]C(C)C)OC(C)(C)C) in Pbca, COD 7022572", "note": "Free Cu2(C11H23N2O)2 has 1 mode under 15 cm⁻¹ in size. Unless it's only a group's turning, such a mode swings too far in the harmonic model, and each may overstate the pressure two to four times.", "rev-vdW-DF2": 161.9, "r²SCAN-D4": 148.9, "r²SCAN+rVV10": 173.6, "PBE0-D4": 139.9}, {"member": "Cu2(C14H25N2O)2 (C14H25N2O is COC(=NC1CCCCC1)[N-]C1CCCCC1) in P2_1/c, COD 7022573", "note": "Free Cu2(C14H25N2O)2 has 3 modes under 15 cm⁻¹ in size. Unless it's only a group's turning, such a mode swings too far in the harmonic model, and each may overstate the pressure two to four times.", "rev-vdW-DF2": 211.5, "r²SCAN-D4": 191.3, "r²SCAN+rVV10": 222.3, "PBE0-D4": 179.6}, {"member": "Cu2(C15H28N3)2 (C15H28N3 is CN(C)C(=NC1CCCCC1)[N-]C1CCCCC1) in P-1, COD 4327780", "rev-vdW-DF2": 193.6, "r²SCAN-D4": 170.5, "r²SCAN+rVV10": 199.3, "PBE0-D4": 162.1}, {"member": "Cu2(C12H30N5Si2)2 (C12H30N5Si2 is CN(C)C(=N[Si](C)(C)C)N=C([N-][Si](C)(C)C)N(C)C) in C2/c, COD 4304749", "rev-vdW-DF2": 179.8, "r²SCAN-D4": 161.2, "r²SCAN+rVV10": 186.2, "PBE0-D4": 153.3}], "agreement": {"margin": 2.0, "all methods": {"on_each_member's_sign": {"agree": 14, "disagree": 0}, "on_each_pair's_order": {"agree": 80, "disagree": 4, "too_close_to_tell": 7}}, "r²SCAN-D4 against rev-vdW-DF2": {"on_each_member's_sign": {"agree": 14, "disagree": 0}, "on_each_pair's_order": {"agree": 80, "disagree": 2, "too_close_to_tell": 9}, "mean_difference": -12.2, "mean_absolute_difference_as_percent_of_the_mean_size": 7.8, "mean_absolute_difference_in_changes_between_members_as_percent_of_their_mean_size": 25.9}, "r²SCAN+rVV10 against rev-vdW-DF2": {"on_each_member's_sign": {"agree": 14, "disagree": 0}, "on_each_pair's_order": {"agree": 84, "disagree": 0, "too_close_to_tell": 7}, "mean_difference": 8.96, "mean_absolute_difference_as_percent_of_the_mean_size": 5.7, "mean_absolute_difference_in_changes_between_members_as_percent_of_their_mean_size": 13.6}, "PBE0-D4 against rev-vdW-DF2": {"on_each_member's_sign": {"agree": 14, "disagree": 0}, "on_each_pair's_order": {"agree": 80, "disagree": 4, "too_close_to_tell": 7}, "mean_difference": -20.3, "mean_absolute_difference_as_percent_of_the_mean_size": 12.8, "mean_absolute_difference_in_changes_between_members_as_percent_of_their_mean_size": 29.2}}}, {"quantity": "the temperature at which the crystal's vapour pressure is 133 Pa, in K", "methods_and_checks": ["Plane-wave PAW DFT in VASP 6.6.1, at 520 eV, without spin–orbit coupling. rev-vdW-DF2 relaxed the crystal, with its cell and in its starting symmetry unless a mode at Γ proved clearly unstable, and the free molecule. r²SCAN-D4, r²SCAN+rVV10 and, in all but the dearest crystals, PBE0-D4 are single points on those structures. The compound is taken to stay this crystal and to evaporate whole: melting, other crystal forms, the loss of a ligand and decomposition weren't calculated, so a value doesn't show that it can be sublimed. Every method shares rev-vdW-DF2's harmonic vibrations. The crystal has no thermal expansion or disorder, which overstates the entropy of sublimation and the pressure. The gas is ideal, with one conformer and any mirror image. Above its melting point the real pressure is the liquid's, which is lower. In a check against measurements, rev-vdW-DF2 met our marks for enthalpies and temperatures, but missed our mark for changes between like compounds. They're mostly halides, carbonyls, cyclopentadienyls and β-diketonates, with no amide or alkoxide. Some vibrations, single points and gases' shapes were redone after its first scores. On 69 measured crystals the enthalpy's mean error was 13% in rev-vdW-DF2, 13% in r²SCAN-D4, 19% in r²SCAN+rVV10 and 11% in PBE0-D4, with biases of +8%, +3%, +17% and +3%. Part of that is the measurements', as two of one compound differ by 13% on average, in the 39 that have several. In rev-vdW-DF2 the change between 92 like pairs was off by 14 kJ/mol (81% of its mean size), with the right sign in 40 of the 53 changes of 10 kJ/mol or more. On 29, the kelvins at which a measured pressure is reached were off by 8%, 12%, 8% and 12%, in that order of methods, and the pressures by a mean 1.0, 1.6, 1.0 and 1.7 powers of ten. For the 16 metal-organics, hypothetical packings included, log10 of the calculated pressure over the measured one averaged +1.2, +1.9, +0.1 and +2.4, and 9 M(acac)3's entropies of sublimation were 12 to 20% too high, which r²SCAN+rVV10's high enthalpies offset. Hypothetical packings were off by 24% in 25 enthalpies and 15% in 6 temperatures, in rev-vdW-DF2. The worst temperature, ZrBr4's, was off by -44%."], "members": [{"member": "Cu2(C7H12N3)2 (C7H12N3 is C1CN=C2[N-]CCCN2C1) in P2_1/c, COD 4322930", "note": "Free Cu2(C7H12N3)2 has 1 mode under 15 cm⁻¹ in size. Unless it's only a group's turning, such a mode swings too far in the harmonic model, and each may overstate the pressure two to four times.", "rev-vdW-DF2": 580.0, "r²SCAN-D4": 584.0, "r²SCAN+rVV10": 642.0, "PBE0-D4": 549.0}, {"member": "Cu2(iPr-amd)2 (iPr-amd is CC(C)N=C(C)[N-]C(C)C) in C2/c, COD 4312583", "note": "Free Cu2(iPr-amd)2 has 1 mode under 15 cm⁻¹ in size. Unless it's only a group's turning, such a mode swings too far in the harmonic model, and each may overstate the pressure two to four times.", "rev-vdW-DF2": 467.0, "r²SCAN-D4": 434.0, "r²SCAN+rVV10": 492.0, "PBE0-D4": 408.0}, {"member": "Cu2(C10H17N2)2 (C10H17N2 is CC1(C)CC2CC(C)(C)[N-]C2=N1) in Pbca, COD 4087280", "rev-vdW-DF2": 524.0, "r²SCAN-D4": 494.0, "r²SCAN+rVV10": 559.0, "PBE0-D4": 473.0}, {"member": "Cu2(C10H19N2)2 (C10H19N2 is CC(C)(C)N=C1CCC(C)(C)[N-]1) in P2_1/c, COD 7108470", "note": "Free Cu2(C10H19N2)2 has 1 mode under 15 cm⁻¹ in size. Unless it's only a group's turning, such a mode swings too far in the harmonic model, and each may overstate the pressure two to four times.", "rev-vdW-DF2": 521.0, "r²SCAN-D4": 477.0, "r²SCAN+rVV10": 545.0, "PBE0-D4": 450.0}, {"member": "Cu2(C10H21N2)2 (C10H21N2 is CCC(C)N=C(C)[N-]C(C)CC) in C2/c, COD 4300853", "note": "The crystal's energy on its relaxation's coarser mesh and grids differs by 7% of the static energy, so the crystal's structure and any entropy are less sure. Free Cu2(C10H21N2)2 has 1 mode under 15 cm⁻¹ in size. Unless it's only a group's turning, such a mode swings too far in the harmonic model, and each may overstate the pressure two to four times.", "rev-vdW-DF2": 451.0, "r²SCAN-D4": 406.0, "r²SCAN+rVV10": 469.0, "PBE0-D4": 379.0}, {"member": "Cu2(iPr-guan)2 (iPr-guan is CC(C)N=C(N(C)C)[N-]C(C)C) in C222_1, COD 4304036", "rev-vdW-DF2": 424.0, "r²SCAN-D4": 393.0, "r²SCAN+rVV10": 452.0, "PBE0-D4": 370.0}, {"member": "Cu2(C9H19N2O)2 (C9H19N2O is CCOC(=NC(C)C)[N-]C(C)C) in P2_1/c, COD 7022570", "note": "Free Cu2(C9H19N2O)2 has 1 mode under 15 cm⁻¹ in size. Unless it's only a group's turning, such a mode swings too far in the harmonic model, and each may overstate the pressure two to four times.", "rev-vdW-DF2": 420.0, "r²SCAN-D4": 393.0, "r²SCAN+rVV10": 453.0, "PBE0-D4": 370.0}, {"member": "Cu2(C11H23N2O)2 (C11H23N2O is CC(C)N=C([N-]C(C)C)OC(C)(C)C) in Pbca, COD 7022572", "note": "Free Cu2(C11H23N2O)2 has 1 mode under 15 cm⁻¹ in size. Unless it's only a group's turning, such a mode swings too far in the harmonic model, and each may overstate the pressure two to four times.", "rev-vdW-DF2": 451.0, "r²SCAN-D4": 413.0, "r²SCAN+rVV10": 485.0, "PBE0-D4": 387.0}, {"member": "Cu2(C14H25N2O)2 (C14H25N2O is COC(=NC1CCCCC1)[N-]C1CCCCC1) in P2_1/c, COD 7022573", "note": "Free Cu2(C14H25N2O)2 has 3 modes under 15 cm⁻¹ in size. Unless it's only a group's turning, such a mode swings too far in the harmonic model, and each may overstate the pressure two to four times.", "rev-vdW-DF2": 542.0, "r²SCAN-D4": 488.0, "r²SCAN+rVV10": 571.0, "PBE0-D4": 458.0}], "agreement": {"margin": 5.0, "all methods": {"on_each_member's_sign": {"agree": 9, "disagree": 0}, "on_each_pair's_order": {"agree": 32, "disagree": 1, "too_close_to_tell": 3}}, "r²SCAN-D4 against rev-vdW-DF2": {"on_each_member's_sign": {"agree": 9, "disagree": 0}, "on_each_pair's_order": {"agree": 32, "disagree": 1, "too_close_to_tell": 3}, "mean_difference": -33.1, "mean_absolute_difference_as_percent_of_the_mean_size": 7.0, "mean_absolute_difference_in_changes_between_members_as_percent_of_their_mean_size": 26.5}, "r²SCAN+rVV10 against rev-vdW-DF2": {"on_each_member's_sign": {"agree": 9, "disagree": 0}, "on_each_pair's_order": {"agree": 33, "disagree": 0, "too_close_to_tell": 3}, "mean_difference": 32.0, "mean_absolute_difference_as_percent_of_the_mean_size": 6.6, "mean_absolute_difference_in_changes_between_members_as_percent_of_their_mean_size": 19.2}, "PBE0-D4 against rev-vdW-DF2": {"on_each_member's_sign": {"agree": 9, "disagree": 0}, "on_each_pair's_order": {"agree": 32, "disagree": 1, "too_close_to_tell": 3}, "mean_difference": -59.6, "mean_absolute_difference_as_percent_of_the_mean_size": 12.2, "mean_absolute_difference_in_changes_between_members_as_percent_of_their_mean_size": 27.1}}}]}